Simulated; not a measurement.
{"material": "amorphous Ta₂O₅", "defect": "Cd in place of Ta", "method": "These results are calculated by density functional theory, in the hybrid HSE06 unless a key names another functional. The film is modelled by 6 periodic cells, with no surface, which were chosen from 8 for a low energy and a wide gap. First the learned potential PET-MAD-S 1.6 quenched them from the melt at about 70 K/ps, with springs to keep hot anions from pairing. r²SCAN then aged each by keeping whichever of over 100 local disturbances lowered it, and r²SCAN+rVV10 relaxed it to zero stress. Plain r²SCAN then relaxed its atoms once more. Each site is a random Ta atom of a cell. The film only relaxes about the defect, and isn't melted or annealed with it, so an impurity that was there during growth may be bonded otherwise. Our plane-wave PAW DFT code relaxed each charge at fixed volume and spin, first in r²SCAN (500 eV) from distorted starts and from the neighbouring charges' structures, and then in HSE06 (450 eV) from the best of those, at Γ. Spin–orbit coupling and zero-point motion are left out. Charged cells have Kumagai and Oba's correction, and vertical levels that of Gake et al., both in our own code, with the film's dielectric constants from perturbation theory in r²SCAN, at Γ in one to three of its cells.", "known_error": "In our tests, mostly on vacancies, H and main-group guests in oxides and nitrides, a site's thermodynamic level in HSE06 moved by 0.05 eV in VASP at the same structures (root mean square), by 0.2 in a cell four times as large, and by 0.2 with 60% more starts, which moved a mean of six sites by 0.1. Most hardly moved, and a few by 1 eV or more. Those starts moved HSE06's vertical levels by 0.4 eV, and formation energies in both HSE06 and r²SCAN by 0.2, apart from two sites in Si₃N₄. Where we compared them, HSE06's gaps of such cells lay from about 1.5 eV under measured ones (SiO₂ and AlN) to about 1 over (Nb₂O₅), so whether a level near an edge is in a real film's gap isn't settled.", "check_against_measurements": "In HSE06, eleven vertical levels in amorphous oxides were 0.9 eV from measured absorption, photoemission and detrapping energies (root mean square), which misses our bar of 0.6, though an absorption also has the attraction that these leave out. The error in a change was 1.2 eV, against 2.1 for predicting none. HSE06's thermodynamic levels in two silicate glasses failed against redox potentials in melts: under 80% of pairs were in order, and changes were worse than predicting none. A melt compensates each charge and these cells don't, and the errors follow the defect's charge, by about 1 eV for each unit.", "definitions": "A level is the Fermi level at which two relaxed charges are equal in energy, whatever barrier lies between them. A vertical level keeps the atoms of its first charge, and has no attraction between electron and hole. Each method's edges are its own highest filled and lowest empty levels of the same cell with nothing added. They can be tail states, and they and the film's own traps can lie on the miscoordinated atoms that a fast quench leaves. U is the level at which a charge gains an electron less that at which it loses one. It is given only at sites where every carrier is on or beside the defect, and the spin on the Cd changes in both steps with no bond between anions made or broken, so its mean needn't be the difference of the mean levels. A carrier counts as spread if under about half of it lies in a sphere of 15 atoms' volume. So small a cell can't hold a shallow, hydrogen-like state. A state with no unpaired electron is spin-restricted. Each method has its own state of each charge, which is the lowest that it found, except that one with a spread carrier has to be 0.7 eV lower to count, and one with a carrier trapped elsewhere 0.5 eV. Charges that weren't tried can be lower, as the film itself can trap further carriers. A bond is any contact within 0.45 Å of the covalent radii's sum that no third atom bridges at over 80°. Formation energies have the Fermi level at the method's own valence edge, and exchange atoms with hcp Cd and bcc Ta. They leave out what the glass itself gained, where undoing the defect shows a gain. If the Cd held all the change, its formal valence would be the charge plus 5.", "charges_tried": ["−1", "−2", "−3"], "sites": 6, "levels": [{"charges": "−1/−2", "above_valence_edge_in_hse06_ev": {"mean": 2.6, "standard_deviation": 0.41, "sites": 6}, "below_conduction_edge_in_hse06_ev": {"mean": 2.29, "standard_deviation": 0.42, "sites": 6}, "above_valence_edge_by_site_in_hse06_ev": [2.85, 2.04, 2.93, 2.63, 2.14, 2.98], "above_valence_edge_where_all_carriers_are_on_or_beside_the_defect_in_hse06_ev": {"mean": 2.64, "standard_deviation": 0.35, "sites": 4}, "above_valence_edge_in_r2scan_ev": {"mean": 1.6, "standard_deviation": 0.37, "sites": 6}, "notes_on_hse06": ["At 4 of the 6 sites the spin changes on the atoms beside the Cd, and hardly on the Cd itself.", "At 2 of the 6 sites a carrier lies mainly on the film's atoms beyond the defect's first neighbours at charge −1, in a trap that the film has anyway or that the defect made."]}, {"charges": "−2/−3", "above_valence_edge_in_hse06_ev": {"mean": 1.54, "standard_deviation": 0.18, "sites": 6}, "below_conduction_edge_in_hse06_ev": {"mean": 3.34, "standard_deviation": 0.18, "sites": 6}, "above_valence_edge_by_site_in_hse06_ev": [1.77, 1.47, 1.31, 1.52, 1.73, 1.43], "above_valence_edge_in_r2scan_ev": {"mean": 0.86, "standard_deviation": 0.2, "sites": 6}, "notes_on_hse06": ["At all 6 sites the spin changes on the atoms beside the Cd, and hardly on the Cd itself."]}, {"charges": "−1/−3", "above_valence_edge_in_hse06_ev": {"mean": 2.07, "standard_deviation": 0.2, "sites": 6}, "below_conduction_edge_in_hse06_ev": {"mean": 2.82, "standard_deviation": 0.22, "sites": 6}, "above_valence_edge_by_site_in_hse06_ev": [2.31, 1.76, 2.12, 2.07, 1.94, 2.21], "above_valence_edge_where_all_carriers_are_on_or_beside_the_defect_in_hse06_ev": {"mean": 2.11, "standard_deviation": 0.15, "sites": 4}, "above_valence_edge_in_r2scan_ev": {"mean": 1.23, "standard_deviation": 0.21, "sites": 6}, "notes_on_hse06": ["At 2 of the 6 sites a carrier lies mainly on the film's atoms beyond the defect's first neighbours at charge −1, in a trap that the film has anyway or that the defect made."]}], "vertical_levels": [{"from_charge": "−2", "to_charge": "−1", "above_valence_edge_in_hse06_ev": {"mean": 0.26, "sites": 1}, "below_conduction_edge_in_hse06_ev": {"mean": 4.63, "sites": 1}, "above_valence_edge_by_site_in_hse06_ev": [null, null, null, null, 0.26, null], "notes_on_hse06": ["At 5 of the 6 sites there is no value, as a carrier lay away from the defect, the orbital nearest the gap wasn't the defect's, the changed state wasn't found on it, or a calculation failed. The mean leaves such sites out."]}, {"from_charge": "−2", "to_charge": "−3", "above_valence_edge_in_hse06_ev": {"mean": 3.41, "standard_deviation": 0.23, "sites": 6}, "below_conduction_edge_in_hse06_ev": {"mean": 1.48, "standard_deviation": 0.22, "sites": 6}, "above_valence_edge_by_site_in_hse06_ev": [3.58, 3.42, 2.96, 3.43, 3.59, 3.46]}, {"from_charge": "−3", "to_charge": "−2", "above_valence_edge_in_hse06_ev": {"mean": 0.44, "standard_deviation": 0.17, "sites": 2}, "below_conduction_edge_in_hse06_ev": {"mean": 4.43, "standard_deviation": 0.15, "sites": 2}, "above_valence_edge_by_site_in_hse06_ev": [0.32, null, null, null, 0.56, null], "notes_on_hse06": ["At 4 of the 6 sites there is no value, as a carrier lay away from the defect, the orbital nearest the gap wasn't the defect's, the changed state wasn't found on it, or a calculation failed. The mean leaves such sites out."]}], "states_in_hse06": [{"charge": "−1", "sites_by_where_its_carriers_lie": {"on or beside the defect": 4, "some trapped elsewhere in the film": 2}, "sites_where_it_is_the_lowest_of_the_charges_tried_somewhere_in_the_gap": 6, "sites_by_unpaired_electrons": {"0": 6}, "sites_with_a_new_bond_between_anions": {"O–O": 6}, "the_guests_spin_and_bonds_are_of": "the 4 of these sites with no carrier elsewhere", "bonds_of_the_added_Cd": {"O": {"mean_number": 4.8, "mean_length_angstrom": 2.19}}, "formation_energy_in_r2scan_ev": {"mean": 10.89, "standard_deviation": 0.67, "sites": 6}}, {"charge": "−2", "sites_by_where_its_carriers_lie": {"on or beside the defect": 6}, "sites_where_it_is_the_lowest_of_the_charges_tried_somewhere_in_the_gap": 0, "sites_by_unpaired_electrons": {"1": 6}, "sites_by_element_with_most_spin": {"O": 6}, "spin_on_the_added_Cd_where_the_state_has_unpaired_electrons": {"mean": 0.0, "standard_deviation": 0.0, "sites": 6}, "bonds_of_the_added_Cd": {"O": {"mean_number": 5.0, "mean_length_angstrom": 2.22}}, "formation_energy_in_r2scan_ev": {"mean": 12.49, "standard_deviation": 0.81, "sites": 6}}, {"charge": "−3", "sites_where_it_is_the_lowest_of_the_charges_tried_somewhere_in_the_gap": 6, "sites_by_unpaired_electrons": {"0": 6}, "bonds_of_the_added_Cd": {"O": {"mean_number": 5.0, "mean_length_angstrom": 2.22}}, "formation_energy_in_r2scan_ev": {"mean": 13.35, "standard_deviation": 0.77, "sites": 6}}], "film": {"cells": 6, "atoms_in_a_cell": {"O": 75, "Ta": 30}, "atoms_of_all_its_cells_by_number_of_bonds_in_r2scan": {"O": {"2": 305, "3": 144, "4": 1}, "Ta": {"4": 2, "5": 50, "6": 109, "7": 18, "8": 1}}, "density_in_r2scan_rvv10_g_per_cm3": 7.66, "static_dielectric_constant_in_r2scan": 22.49, "electronic_dielectric_constant_in_r2scan": 4.44, "gap_in_hse06_ev": 4.88, "gap_in_r2scan_ev": 3.78, "cells_found_to_trap_one_hole_stably_with_nothing_added_in_hse06": "6 of 6", "level_of_that_hole_above_valence_edge_in_hse06_ev": {"mean": 1.01, "standard_deviation": 0.08, "sites": 6}, "cells_found_to_trap_one_electron_stably_with_nothing_added_in_hse06": "6 of 6", "level_of_that_electron_above_valence_edge_in_hse06_ev": {"mean": 4.6, "standard_deviation": 0.14, "sites": 6}}, "run_times": ["a batch of r²SCAN relaxations in our DFT code, 117 runs (105 atoms): 13 to 761 s each on 16 vCPUs (AMD EPYC, Intel Xeon).", "a batch of HSE06 relaxations in our DFT code, 43 runs (105 atoms): 47 to 1,387 s each on 16 vCPUs (AMD EPYC, Intel Xeon).", "a batch of HSE06 single points in our DFT code, 6 runs (105 atoms): 30 to 204 s each on 16 vCPUs (AMD EPYC)."]}